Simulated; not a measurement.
{"formula": "HfV2O7", "space_group": "Pa-3", "property": "point defect", "of": {"defect": "N on O's site", "site": ["O", "4b", 0.5, 0.5, 0.5]}, "method": {"name": "r²SCAN supercell at one k-point, searched from several starting structures in PBEsol, corrected for its size, and set against HSE06's band edges", "program": "VASP 6.6.1, with our DFT code for the band edges and the permittivity, and pydefect 0.10.1 for the correction", "known_error": "Twenty-four acceptors' levels were 0.26 eV from measured ones on average, and mostly too deep; formation energies were 0.5 eV off for Schottky and Frenkel pairs, nearly all in halides, and a like calculation of neutral oxygen vacancies was 0.8 eV off."}, "notes": ["N₂ and O₂ are taken as no richer than at 1000 K and 1 bar, and all else is at 0 K.", "Each charge's spin was chosen at a k-point that splits degenerate levels, and in PBEsol unless another came close there, so a higher one may be the true one. Only the nearest neighbours are listed, so longer bonds may be left out. In such a compound of V, HSE06's gap may be too wide as well as too narrow, and the levels' depths err with it. The edges' error also passes into the formation energies of charged states, and of those with a shallow or localised carrier.", "The remaining notes are on the crystal's structure and ground state.", "In our tests on thirteen oxides of pentavalent V, the gap in r²SCAN was from 13% narrower than the measured one to 30% wider, and more often wider."], "caution": "Some of these results are doubtful; see the notes after them.", "structure": {"cell": {"a": 8.874}, "sites": [["Hf", "4a", 0, 0, 0], ["V", "8c", 0.3854, 0.3854, 0.3854], ["O", "4b", 0.5, 0.5, 0.5], ["O", "24d", 0.0634, 0.7039, 0.4078]], "relaxed_in": "r²SCAN", "starting_structure": "a calculated one from the Materials Project"}, "values": {"host_band_gap_eV": 4.14, "stable_charges": [1, 0, -1], "transition_levels": [{"charges": "+1/0", "above_valence_band_eV": 1.42, "below_conduction_band_eV": 2.72}, {"charges": "0/-1", "above_valence_band_eV": 1.86, "below_conduction_band_eV": 2.28}], "formation_energy_with_fermi_level_at_valence_band_top_eV": {"+1": 2.47, "0": 3.89, "-1": 5.76}, "formation_energy_with_fermi_level_in_mid_gap_eV": 3.69, "growth_for_these_energies": {"favours_the_defect": "most", "chemical_potentials_from_elements_at_0_K_eV": {"N": -1.03, "O": -1.99}, "in_equilibrium_with": ["N₂ gas at 1000 K and 1 bar", "solid HfO₂ from the Materials Project", "solid V₉O₁₇"]}, "unpaired_electrons": {"+1": 2, "0": 1, "-1": 0}, "capture_of_a_carrier": {"charge_before": 0, "captures": "electron", "zero_phonon_line_eV": 2.28, "relaxation_energy_eV": 0.99, "mean_phonon_energy_meV": 85, "huang_rhys_factor": 11.7, "classical_barrier_to_nonradiative_capture_eV": 0.42, "emission_peak_if_radiative_eV": 1.29, "emission_width_at_300_K_eV": 0.71}}, "ground_state": {"method": "r²SCAN", "program": "our DFT code", "energy_above_hull_meV_per_atom": 0, "magnetic_order": "none"}, "notes_on_the_results": {"notes": ["Charges from +1 to −1 were calculated, in a supercell of 80 atoms whose images lie 12.6 Å apart. There, at one mean-value k-point, away from Γ, VASP relaxed eleven defect structures with PBEsol, and then, with r²SCAN, the best at each charge that the defect held. A relaxation stops, often at its first step in the second functional, once it is predicted to gain under 4 meV more in the first or 8 meV in the second, and that gain is counted. One that runs out of steps may have up to 50 meV left. The size correction (after Kumagai and Oba) uses a static permittivity of 14.4. Of two sites it is on the one that is lowest at a charge of −1, by 0.55 eV in PBEsol. Its other charges were started only there, and on another site its levels may differ.", "Aligned by the mean electrostatic potential, HSE06's valence-band top lies 0.68 eV below r²SCAN's, and its conduction-band bottom 0.47 eV above r²SCAN's, whose gap is 3.00 eV with the supercell's settings. These values leave out spin–orbit coupling, which hardly changes the ground state's gap. Unless it is said below, a deep level stays put while those edges move, so its depth changes by that edge's shift.", "At a charge of −1, it has 2 V at 1.74 Å, where O had 2 V at 1.76 Å. At a charge of 0, with one unpaired electron and 56% of the atoms' spin on one N, it has 2 V at 1.83 Å, where O had 2 V at 1.76 Å. At a charge of +1, with two unpaired electrons and 53% of the atoms' spin on one N, it has 2 V at 1.92 Å, where O had 2 V at 1.76 Å.", "At a charge of 0 the defect can capture an electron from the conduction-band bottom, which frees 2.28 eV. The atoms then move, by 1.7 amu^½ Å in mass-weighted distance, and give 0.99 eV to phonons, so the emission peaks at 1.29 eV. Of that relaxation, 0.38 eV is the correction for the cell's size, mostly for the ions' polarisation beyond it. The motion and its forces are only those within the cell. By the forces that set off that motion, the phonons' mean energy is 85 meV, and so the Huang–Rhys factor is 12. That makes the band 0.68 eV wide at half its height in the cold, and 0.71 eV at 300 K. The two states' parabolas cross 0.42 eV up, which is the classical barrier to capture without light. Any error in HSE06's gap passes into these energies. Stiff modes rule the phonons' mean energy, so the Huang–Rhys factor is a lower bound. The electron is taken from its band's edge, though by this method it first traps itself in this crystal, by 0.27 eV, which would lower the zero-phonon line by as much. In our tests in GaN, this method's emission peaks were 0.15 to 0.9 eV too low."]}, "run_times": {"this_property": ["Our DFT code, HSE06 single point with band energies (40 atoms, 3×3×3 k-mesh, bands at 1 k-point): 2.8 min on 32 vCPUs (AMD EPYC).", "Our DFT code, r²SCAN single point with band energies (40 atoms, 32 k-points, bands at 4 k-points): 17 s on 4 vCPUs (AMD EPYC 9R45).", "Our DFT code, r²SCAN DFPT Γ-point phonons, permittivity and Born charges with their ground state (40 atoms, 3×3×3 k-mesh, further k-points of its own for the field's response): 12 min on 4 vCPUs (Intel Xeon Platinum 8259CL).", "pydefect, finite-size charge corrections, 19 runs: 2 to 3 s each on 4 vCPUs (AMD EPYC), summing to 41 s.", "Its runs, timed or not, include those on the perfect crystal, and any on an element, but not those behind its hull of competing phases."]}}